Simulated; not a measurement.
{"material": "amorphous SiO₂/largely crystalline HfO₂ with an oxide layer of 75% Ga and 25% Mo", "family": "dipole layers between amorphous silica and largely crystalline hafnia", "design": {"dopant": "Mo", "codopant": "Ga", "share": 75}, "added_cations_1e14_per_cm2": {"Ga": 5.44, "Mo": 1.81}, "method": "Learned potentials made this structure. NEP89 quenched the two films, and PET-MAD relaxed them, and then, with every mass set to 25 u, melted the middle of the stack at 5000 K, held it at 3200 K for 4.5 ps, cooled it to 1400 K in 9 ps and then to 100 K, and relaxed it. r²SCAN at 500 eV (PAW, Γ point, dipole correction) then relaxed it for up to 12 steps, towards 0.12 eV/Å. Atoms tagged 0 stayed where the potentials put them, and those tagged 2 moved as one body. The undoped stacks' and crystalline oxides' values were calculated beforehand in the DFT code, with the same PAW files. A threshold shift is the vacuum step of a blank, which is the same stack with a layer of HfO₂, less this stack's.", "check_against_measurements": "This method missed its check: for six elements, differences between mean shifts were 0.32 V off, where 0.25 was allowed and predicting no change gives 0.44. That supports a large change's direction, and not its size. The other quantities are unchecked. No measured shift was compared for Ga. No measured shift was compared for Mo.", "limits": "There is no silicon channel, gate metal or fixed charge, and the layer was put at the interface by hand. The potentials have no explicit long-range electrostatics. PET-MAD's energies favour large dipoles more than r²SCAN's do, so it probably exaggerates differences between layers. The slab's free faces can set its gap. The melt's height is fixed by an assumed volume for each oxide, which the added thickness mostly repeats.", "note": "This is one small glass. Its step scatters from glass to glass by 0.6 to 1.2 V, depending on the layer, so only the mean of many is a prediction. A state's shares are as the DFT code divides it among the atoms, and another division would give other shares.", "zero_of_the_shifts": "The blank only adds HfO₂ to HfO₂, which should shift nothing, yet its vacuum step lies 0.26 ± 0.05 V from that of the stack with no layer, for an unknown cause. So the zero of these shifts is unsure by about that much, and those from the blank were mostly more negative than the measured ones.", "threshold_shift_of_all_cells_V": {"mean": 0.204, "standard_error": 0.068, "cells": 126, "mean_from_the_stack_with_no_layer": 0.467}, "r2SCAN": {"vacuum_step_hafnia_less_silica_eV": -0.87, "slab_gap_eV": 2.404, "highest_filled_state_shares": {"O": 0.96, "Si": 0.0, "Hf": 0.03, "Ga": 0.01, "Mo": 0.0}, "lowest_empty_state_shares": {"O": 0.36, "Si": 0.0, "Hf": 0.06, "Ga": 0.0, "Mo": 0.58}, "threshold_shift_V": -0.275, "largest_force_left_eV_per_angstrom": 0.115, "dopants": {"Ga": {"effective_coordination_number": 4.12, "oxygen_bond_angstrom": 1.884, "share_of_its_oxygens_on_Si": 0.24, "share_of_its_oxygens_on_Hf": 0.76}, "Mo": {"effective_coordination_number": 3.97, "oxygen_bond_angstrom": 1.784, "share_of_its_oxygens_on_Si": 0.11, "share_of_its_oxygens_on_Hf": 0.67}}, "Si_O_Si_bridges": 43, "oxygens_on_one_Si": 10, "O_O_bonds": 0}, "structure_from_the_learned_potentials": {"cell_angstrom": [10.5, 10.5, 29.0], "elements": "O O O O O O O O O Si O O Si Si O Si Si Si O O O O O O O Si O O O O O Si O O O O O O O O O O Si Si Si O Si O O O Si O O O Si Si O O Si Si Si O Si O Si Si O O Si O Si Si O Hf O O Hf Hf Hf O O Hf Hf O O O O Hf O O O O Hf Hf Hf Hf Hf O O O O Hf Hf O O O Hf O Hf O O O Hf Hf O O Hf O O Hf O Hf O O O Hf Hf O O O O O O Hf O O O O O O O O O O O Ga O O Ga Ga O O O Mo O Ga O Ga Ga O O O O O O O Mo", "tags": "01101110110101000101001000100111001000011100110111111101000100000100111121112212122111121122111111222112222212221121222222121221111122122212111111111111111111111111111", "positions_angstrom": [[2.528, 2.356, 7.722], [2.744, 8.394, 10.694], [9.434, 10.367, 10.682], [9.384, 2.866, 5.45], [3.126, 1.361, 11.958], [2.178, 3.806, 11.696], [8.418, 1.117, 12.662], [5.701, 1.542, 8.108], [5.273, 1.598, 10.56], [1.578, 7.569, 9.904], [9.777, 0.232, 5.719], [1.548, 6.105, 10.639], [1.121, 2.605, 8.496], [9.604, 1.2, 11.601], [4.651, 5.591, 5.18], [5.046, 5.304, 8.334], [5.757, 1.38, 6.495], [9.287, 9.11, 9.671], [10.267, 6.33, 7.535], [9.542, 2.575, 10.73], [6.161, 8.542, 7.837], [0.676, 4.146, 8.34], [4.294, 8.339, 12.983], [8.3, 8.687, 6.168], [2.06, 7.514, 8.32], [2.782, 2.344, 6.104], [5.374, 0.374, 12.917], [6.246, 7.569, 5.394], [6.214, 5.723, 7.302], [7.858, 8.254, 9.769], [0.078, 8.159, 10.004], [2.397, 5.408, 11.842], [2.756, 3.814, 5.416], [6.211, 10.37, 6.02], [7.319, 3.041, 9.78], [10.495, 1.789, 7.655], [9.468, 9.701, 8.174], [2.093, 6.323, 6.011], [4.251, 1.66, 5.882], [5.391, 8.578, 10.613], [1.462, 2.016, 9.944], [8.084, 4.303, 12.11], [6.706, 8.83, 6.34], [8.045, 3.649, 6.036], [4.127, 7.922, 11.409], [5.067, 3.019, 12.745], [3.29, 5.213, 5.998], [4.933, 4.961, 14.804], [0.594, 1.462, 12.3], [5.392, 6.546, 9.36], [4.732, 1.604, 12.077], [5.103, 3.955, 9.223], [5.005, 1.817, 15.467], [8.384, 5.67, 14.358], [1.117, 7.121, 7.049], [8.474, 3.772, 10.619], [1.428, 1.684, 5.455], [7.371, 4.934, 5.208], [9.78, 4.975, 8.301], [1.842, 2.203, 11.501], [6.162, 5.963, 5.697], [6.855, 2.518, 6.06], [9.676, 9.382, 6.603], [8.59, 4.231, 7.476], [10.389, 1.69, 6.023], [6.267, 7.968, 9.358], [3.717, 4.89, 7.529], [0.492, 8.458, 6.358], [8.63, 6.403, 15.835], [9.138, 5.03, 9.8], [5.842, 2.53, 9.397], [8.465, 4.219, 13.687], [3.488, 9.16, 23.82], [3.874, 1.103, 16.896], [5.453, 8.312, 17.999], [9.928, 5.754, 16.527], [1.739, 2.759, 23.39], [1.74, 8.008, 23.388], [1.785, 6.512, 19.653], [6.991, 6.719, 23.756], [8.551, 3.412, 17.913], [3.488, 5.344, 22.289], [5.24, 8.007, 23.388], [2.005, 1.929, 14.86], [3.586, 2.994, 20.159], [0.371, 3.229, 16.566], [6.531, 5.507, 20.139], [10.493, 0.094, 22.289], [9.724, 1.06, 15.148], [0.041, 2.844, 19.388], [10.487, 3.91, 23.813], [5.238, 9.474, 22.0], [1.85, 2.026, 19.772], [5.356, 1.895, 19.728], [8.791, 7.494, 19.797], [1.783, 9.458, 19.485], [10.227, 4.597, 18.182], [5.55, 7.7, 15.045], [10.49, 6.72, 23.756], [3.491, 1.47, 23.762], [1.74, 4.224, 21.998], [6.919, 4.553, 18.451], [5.327, 9.661, 14.444], [8.742, 9.478, 21.996], [1.742, 1.497, 21.808], [8.743, 6.749, 21.802], [8.739, 2.757, 23.383], [10.49, 9.162, 23.814], [8.764, 1.746, 19.237], [6.987, 3.908, 23.809], [5.236, 1.495, 21.802], [6.991, 1.468, 23.753], [5.108, 7.05, 19.737], [3.995, 6.474, 14.074], [5.239, 6.746, 21.804], [0.247, 8.119, 19.927], [5.238, 2.758, 23.383], [8.739, 4.227, 21.995], [8.745, 1.498, 21.8], [10.489, 5.343, 22.288], [1.742, 6.746, 21.805], [6.99, 0.092, 22.287], [0.36, 0.367, 20.005], [3.49, 3.911, 23.816], [0.907, 9.001, 15.422], [6.989, 5.344, 22.288], [3.49, 0.093, 22.294], [2.319, 10.193, 17.623], [4.975, 5.808, 18.002], [7.028, 0.396, 20.09], [7.157, 10.32, 15.227], [3.178, 0.347, 20.138], [1.742, 9.472, 21.996], [8.741, 8.01, 23.384], [8.667, 0.638, 17.625], [3.489, 6.719, 23.76], [10.49, 1.469, 23.76], [5.237, 4.225, 21.994], [3.065, 7.221, 15.69], [6.99, 9.16, 23.813], [7.094, 2.882, 19.794], [1.896, 4.97, 18.281], [3.568, 5.576, 20.161], [0.144, 5.471, 20.149], [2.203, 5.804, 13.388], [7.988, 1.246, 14.391], [3.241, 8.084, 19.9], [3.742, 9.854, 15.646], [5.461, 3.266, 14.486], [5.726, 6.979, 16.721], [5.274, 0.524, 18.203], [8.222, 8.729, 18.245], [5.201, 3.304, 18.147], [0.379, 2.44, 15.041], [8.655, 8.012, 15.655], [8.469, 9.588, 16.596], [7.455, 3.102, 14.466], [6.602, 9.531, 18.888], [3.626, 4.248, 18.63], [6.832, 8.135, 20.216], [3.936, 6.237, 11.71], [9.993, 3.607, 13.854], [8.643, 5.837, 18.794], [1.616, 7.797, 17.884], [2.676, 2.305, 17.902], [7.243, 5.913, 16.661], [2.223, 8.666, 16.4]]}, "structure_after_r2SCAN": {"cell_angstrom": [10.5, 10.5, 29.0], "elements": "O O O O O O O O O Si O O Si Si O Si Si Si O O O O O O O Si O O O O O Si O O O O O O O O O O Si Si Si O Si O O O Si O O O Si Si O O Si Si Si O Si O Si Si O O Si O Si Si O Hf O O Hf Hf Hf O O Hf Hf O O O O Hf O O O O Hf Hf Hf Hf Hf O O O O Hf Hf O O O Hf O Hf O O O Hf Hf O O Hf O O Hf O Hf O O O Hf Hf O O O O O O Hf O O O O O O O O O O O Ga O O Ga Ga O O O Mo O Ga O Ga Ga O O O O O O O Mo", "tags": "01101110110101000101001000100111001000011100110111111101000100000100111121112212122111121122111111222112222212221121222222121221111122122212111111111111111111111111111", "positions_angstrom": [[2.528, 2.356, 7.722], [2.644, 8.479, 10.658], [9.416, 10.405, 10.676], [9.384, 2.866, 5.45], [3.058, 1.435, 12.027], [2.096, 3.868, 11.722], [8.332, 1.199, 12.606], [5.701, 1.542, 8.108], [5.154, 1.624, 10.52], [1.522, 7.601, 9.878], [9.777, 0.232, 5.719], [1.505, 6.129, 10.579], [1.121, 2.605, 8.496], [9.556, 1.245, 11.592], [4.651, 5.591, 5.18], [5.046, 5.304, 8.334], [5.757, 1.38, 6.495], [9.249, 9.14, 9.677], [10.267, 6.33, 7.535], [9.529, 2.623, 10.721], [6.161, 8.542, 7.837], [0.676, 4.146, 8.34], [4.11, 8.534, 12.926], [8.3, 8.687, 6.168], [2.06, 7.514, 8.32], [2.782, 2.344, 6.104], [5.386, 0.549, 12.901], [6.246, 7.569, 5.394], [6.214, 5.723, 7.302], [7.812, 8.305, 9.793], [0.016, 8.16, 9.986], [2.307, 5.478, 11.83], [2.756, 3.814, 5.416], [6.211, 10.37, 6.02], [7.3, 2.999, 9.785], [10.495, 1.789, 7.655], [9.468, 9.701, 8.174], [2.093, 6.323, 6.011], [4.251, 1.66, 5.882], [5.306, 8.617, 10.571], [1.459, 2.047, 9.957], [7.996, 4.352, 12.064], [6.706, 8.83, 6.34], [8.045, 3.649, 6.036], [4.022, 8.027, 11.38], [4.982, 3.17, 12.632], [3.29, 5.213, 5.998], [4.684, 5.104, 14.71], [0.527, 1.517, 12.318], [5.394, 6.545, 9.364], [4.664, 1.719, 12.046], [5.108, 3.965, 9.219], [4.63, 1.949, 15.33], [8.069, 5.779, 14.288], [1.117, 7.121, 7.049], [8.432, 3.792, 10.602], [1.428, 1.684, 5.455], [7.371, 4.934, 5.208], [9.78, 4.975, 8.301], [1.777, 2.262, 11.527], [6.162, 5.963, 5.697], [6.855, 2.518, 6.06], [9.676, 9.382, 6.603], [8.59, 4.231, 7.476], [10.389, 1.69, 6.023], [6.232, 7.988, 9.366], [3.717, 4.89, 7.529], [0.492, 8.458, 6.358], [8.24, 6.57, 15.757], [9.103, 5.045, 9.781], [5.814, 2.529, 9.391], [8.249, 4.316, 13.665], [2.957, 9.451, 23.735], [3.322, 1.343, 16.714], [4.946, 8.595, 17.924], [9.512, 5.895, 16.474], [1.208, 3.05, 23.305], [1.209, 8.3, 23.302], [1.262, 6.798, 19.57], [6.46, 7.01, 23.671], [8.027, 3.636, 17.859], [2.957, 5.636, 22.204], [4.708, 8.299, 23.303], [1.713, 2.015, 15.103], [3.05, 3.291, 20.109], [-0.134, 3.294, 16.643], [6.018, 5.777, 20.075], [9.962, 0.386, 22.204], [9.404, 1.125, 15.146], [-0.531, 3.134, 19.43], [9.956, 4.201, 23.728], [4.707, 9.766, 21.915], [1.31, 2.338, 19.708], [4.757, 2.125, 19.613], [8.298, 7.727, 19.713], [1.3, 9.759, 19.353], [9.684, 4.823, 18.172], [5.276, 7.942, 15.021], [9.959, 7.012, 23.671], [2.959, 1.761, 23.677], [1.209, 4.515, 21.913], [6.386, 4.782, 18.405], [5.001, 9.876, 14.433], [8.21, 9.77, 21.911], [1.21, 1.788, 21.723], [8.211, 7.041, 21.717], [8.208, 3.048, 23.298], [9.959, 9.453, 23.729], [8.223, 1.994, 19.186], [6.455, 4.199, 23.724], [4.705, 1.787, 21.717], [6.459, 1.76, 23.668], [4.61, 7.341, 19.666], [3.795, 6.66, 14.048], [4.708, 7.038, 21.72], [-0.254, 8.412, 19.757], [4.706, 3.049, 23.298], [8.208, 4.518, 21.91], [8.214, 1.79, 21.715], [9.958, 5.635, 22.203], [1.211, 7.037, 21.72], [6.458, 0.383, 22.202], [-0.129, 0.646, 19.904], [2.958, 4.202, 23.731], [0.607, 9.079, 15.194], [6.457, 5.635, 22.203], [2.958, 0.384, 22.208], [1.853, 10.364, 17.464], [4.555, 6.083, 17.937], [6.496, 0.66, 19.994], [6.846, 10.483, 15.202], [2.67, 0.642, 20.054], [1.211, 9.764, 21.911], [8.21, 8.302, 23.299], [8.248, 0.829, 17.616], [2.958, 7.01, 23.675], [9.958, 1.76, 23.675], [4.706, 4.516, 21.908], [2.8, 7.381, 15.648], [6.459, 9.451, 23.728], [6.51, 3.124, 19.697], [1.361, 5.16, 18.279], [3.062, 5.874, 20.067], [-0.42, 5.819, 20.074], [2.034, 5.932, 13.339], [7.691, 1.324, 14.266], [2.717, 8.364, 19.808], [3.354, 10.03, 15.549], [5.208, 3.406, 14.412], [5.378, 7.254, 16.714], [4.726, 0.79, 18.074], [7.677, 8.917, 18.13], [4.631, 3.571, 18.056], [0.042, 2.51, 15.139], [8.34, 8.179, 15.606], [8.088, 9.775, 16.544], [7.216, 3.188, 14.385], [6.107, 9.8, 18.793], [3.115, 4.535, 18.601], [6.339, 8.408, 20.138], [3.838, 6.353, 11.721], [9.775, 3.707, 13.918], [8.104, 6.072, 18.718], [1.156, 7.953, 17.733], [2.156, 2.452, 17.866], [6.828, 6.116, 16.546], [1.849, 8.8, 16.281]]}, "run_times": ["melt and quench of 2 cells with the learned potential PET-MAD, 64 runs (167 atoms): 2,276 to 6,122 s each on 4 vCPUs (AMD EPYC, Intel Xeon).", "r²SCAN relaxation, 128 runs (167 atoms): 87 to 890 s each on 16 vCPUs (AMD EPYC, Intel Xeon).", "HSE06 single point, 4 runs (167 atoms): 673 to 1,024 s each on 16 vCPUs (AMD EPYC, Intel Xeon)."]}